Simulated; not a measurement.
{"formula": "BN", "space_group": "F-43m", "property": "a dopant's or impurity's charge states, levels and formation energy", "of": {"defect": "Ni on B's site"}, "series": ["Guests on B's site in BN (F-43m)", "Ni on B's site in different crystals"], "results": {"r²SCAN": {"method": {"name": "r²SCAN supercell at one k-point, searched from several starting structures in PBEsol, corrected for its size, and set against HSE06's band edges, with the energies of the states that are stable or nearly so from a larger supercell of 280 atoms", "program": "VASP 6.6.1 for the supercells and the alignment of the band edges, and our DFT code for the host's permittivities, gap in HSE06 and competing phases, with our own scripts for the search, the relaxations and the size correction", "known_error": "As it's run here, against 45 measured levels of 3d metals on a site (19 in Si or Ge), this method was 0.21 eV off on average, or 17% of the gap (101% at worst), and mostly too high, where guessing mid-gap is 24% off. Any that it didn't find in the gap (8) count as at its edge. That missed our pass mark, since it often mistook the change from one guest to another. As it's run here, 30 levels of 3d metals were 0.19 eV from measured ones on average, or 22% of their mean depth, and mostly too high. Any that it didn't find in the gap (1) count as at its edge. The tests of the method as it's run here weren't blind: the calculation, and our rules for which values count, were refined after results on those cases had been seen, though nothing was fitted to them. With earlier builds and no larger supercell, a blind test passed our mark on 28 levels of Ti to Cu, nearly all in tetrahedral semiconductors, whose depths were 0.18 eV from measured ones on average (21% of the mean depth), though both in gaps of over 3.5 eV were 0.8 eV too high. Formation energies were checked only for 8 interstitial 3d metals in Si, and were 0.43 eV (16%) from measured ones on average, and mostly too low.", "formation_energies": "They are VASP's, all lowered by 0.12 eV, which is our DFT code's difference from it on single points at a charge of 0, each with its own elements. That is because VASP's PAW files here are lighter."}, "values": {"host_band_gap_in_HSE06_eV": 5.79, "stable_charges": [2, 1, 0, -1, -2], "further_charges_may_be_stable": true, "transition_levels": [{"charges": "+2/+1", "above_valence_band_eV": 0.16, "below_conduction_band_eV": 5.63}, {"charges": "+1/0", "above_valence_band_eV": 0.82, "below_conduction_band_eV": 4.97}, {"charges": "0/-1", "above_valence_band_eV": 3.15, "below_conduction_band_eV": 2.64}, {"charges": "-1/-2", "above_valence_band_eV": 5.16, "below_conduction_band_eV": 0.63}], "formation_energy_with_fermi_level_at_valence_band_top_eV": {"+3": 5.1, "+2": 4.31, "+1": 4.47, "0": 5.29, "-1": 8.44, "-2": 13.6, "-3": 20.19}, "formation_energy_with_fermi_level_in_mid_gap_eV": 5.29, "growth_for_these_energies": {"favours_the_defect": "most", "chemical_potentials_from_elements_at_0_K_eV": {"Ni": 0.0, "B": -1.6}, "in_equilibrium_with": ["N₂ gas at 1000 K and 1 bar", "elemental Ni"]}, "unpaired_electrons": {"+2": 1, "+1": 2, "0": 3, "-1": 2, "-2": 1}, "capture_of_a_carrier": {"charge_before": -1, "captures": "hole", "zero_phonon_line_eV": 3.15, "relaxation_energy_eV": 0.47, "mean_phonon_energy_meV": 118, "huang_rhys_factor": 4.0, "classical_barrier_to_nonradiative_capture_eV": 3.85, "emission_peak_if_radiative_eV": 2.68, "emission_width_at_300_K_eV": 0.56}}, "bader_charges": {"method": "Bader's partition of r²SCAN's density in our DFT code, on VASP's structures and spins, in units of e. They are usually much smaller than formal charges.", "by_the_cell's_charge": {"+2": {"guest": 1.15, "atom_that_it_replaces": 2.26, "nearest_neighbours": [{"element": "N", "count": 4, "mean_charge": -1.82, "in_the_perfect_crystal": -2.26}]}, "+1": {"guest": 1.15, "atom_that_it_replaces": 2.26, "nearest_neighbours": [{"element": "N", "count": 4, "mean_charge": -1.92, "in_the_perfect_crystal": -2.26}]}, "0": {"guest": 1.15, "atom_that_it_replaces": 2.26, "nearest_neighbours": [{"element": "N", "count": 4, "mean_charge": -2.04, "in_the_perfect_crystal": -2.26}]}, "−1": {"guest": 0.98, "atom_that_it_replaces": 2.26, "nearest_neighbours": [{"element": "N", "count": 4, "mean_charge": -2.17, "in_the_perfect_crystal": -2.26}]}, "−2": {"guest": 0.66, "atom_that_it_replaces": 2.26, "nearest_neighbours": [{"element": "N", "count": 4, "mean_charge": -2.25, "in_the_perfect_crystal": -2.26}]}}}, "second_code": {"method": "Our DFT code repeated the stable states in r²SCAN as single points on VASP's structures and spins, with its own PAW files and its own energies of the elements. It then searched each for a lower electronic state, with the spin free and the atoms held. The structures, the band edges, any change in a larger supercell and any hydrogen-like estimate are taken from the first calculation, so those aren't checked.", "levels_above_valence_band": {"(+2/+1)": {"VASP_eV": 0.16, "dft_eV": 0.16, "difference_as_percent_of_the_gap": -0.1}, "(+1/0)": {"VASP_eV": 0.82, "dft_eV": 0.81, "difference_as_percent_of_the_gap": -0.2}, "(0/−1)": {"VASP_eV": 3.15, "dft_eV": 3.15, "difference_as_percent_of_the_gap": 0.0}, "(−1/−2)": {"VASP_eV": 5.16, "dft_eV": 5.18, "difference_as_percent_of_the_gap": 0.3}}, "formation_energy_from_the_elements_in_mid_gap": {"VASP_eV": 7.01, "dft_eV": 6.89, "difference_as_percent": -1.7}, "search_by_charge": {"+2": "It found no state more than 0.05 eV lower.", "+1": "It found no state more than 0.05 eV lower.", "0": "It found no state more than 0.05 eV lower.", "−1": "It found no state more than 0.05 eV lower.", "−2": "It found no state more than 0.05 eV lower."}}}, "HSE06": {"method": {"name": "HSE06 supercell at one k-point, with the atoms relaxed from where r²SCAN left them after a search in PBEsol, and corrected for its size, with r²SCAN's changes of energy in a larger supercell of 280 atoms", "program": "Our DFT code, after the semilocal runs in VASP 6.6.1, with our own scripts for the search, the relaxations and the size correction", "known_error": "As it's run here, against 45 measured levels of 3d metals on a site (19 in Si or Ge), this method was 0.18 eV off on average, or 16% of the gap (101% at worst), where guessing mid-gap is 24% off. Any that it didn't find in the gap (7) count as at its edge. That missed our pass mark, since it often mistook the change from one guest to another. As it's run here, 30 levels of 3d metals were 0.18 eV from measured ones on average, or 21% of their mean depth. Any that it didn't find in the gap (5) count as at its edge. The tests of the method as it's run here weren't blind: the calculation, and our rules for which values count, were refined after results on those cases had been seen, though nothing was fitted to them."}, "values": {"host_band_gap_eV": 5.79, "stable_charges": [1, 0, -1, -2], "transition_levels": [{"charges": "+1/0", "above_valence_band_eV": 0.16, "below_conduction_band_eV": 5.63}, {"charges": "0/-1", "above_valence_band_eV": 2.74, "below_conduction_band_eV": 3.05}, {"charges": "-1/-2", "above_valence_band_eV": 5.12, "below_conduction_band_eV": 0.67}], "capture_of_a_carrier": {"charge_before": 0, "captures": "electron", "zero_phonon_line_eV": 3.05, "relaxation_energy_eV": 0.48, "mean_phonon_energy_meV": 128, "huang_rhys_factor": 3.7, "classical_barrier_to_nonradiative_capture_eV": 3.44, "emission_peak_if_radiative_eV": 2.57, "emission_width_at_300_K_eV": 0.59}}}, "DD-RSH-CAM": {"method": {"name": "DD-RSH-CAM supercell at one k-point, with the atoms relaxed from where r²SCAN left them after a search in PBEsol, and corrected for its size, with r²SCAN's changes of energy in a larger supercell of 280 atoms", "program": "Our DFT code, after the semilocal runs in VASP 6.6.1, with our own scripts for the search, the relaxations and the size correction", "known_error": "As it's run here, against 42 measured levels of 3d metals on a site (19 in Si or Ge), this method was 0.23 eV off on average, or 19% of the gap (89% at worst), where guessing mid-gap is 24% off. Any that it didn't find in the gap (7) count as at its edge. That missed our pass mark, since it often mistook the change from one guest to another. It gave no value for 3 more. As it's run here, 27 levels of 3d metals were 0.44 eV from measured ones on average, or 51% of their mean depth. We count that as a miss. Any that it didn't find in the gap (7) count as at its edge. It gave no value for 3 more, which may be the harder ones. The tests of the method as it's run here weren't blind: the calculation, and our rules for which values count, were refined after results on those cases had been seen, though nothing was fitted to them."}, "values": {"host_band_gap_eV": 6.54, "stable_charges": [1, 0, -1, -2], "transition_levels": [{"charges": "+1/0", "above_valence_band_eV": 0.17, "below_conduction_band_eV": 6.37}, {"charges": "0/-1", "above_valence_band_eV": 2.96, "below_conduction_band_eV": 3.58}, {"charges": "-1/-2", "above_valence_band_eV": 6.39, "below_conduction_band_eV": 0.15}], "capture_of_a_carrier": {"charge_before": 0, "captures": "electron", "zero_phonon_line_eV": 3.58, "relaxation_energy_eV": 0.55, "mean_phonon_energy_meV": 134, "huang_rhys_factor": 4.1, "classical_barrier_to_nonradiative_capture_eV": 4.18, "emission_peak_if_radiative_eV": 3.03, "emission_width_at_300_K_eV": 0.64}}}}, "agreement": "The functionals r²SCAN, HSE06 and DD-RSH-CAM agree that this defect can turn positive (a donor level) or negative (an acceptor level), but not on its charges: in r²SCAN it is stable at a charge of +2, +1, 0, −1 and −2; in HSE06 and DD-RSH-CAM at +1, 0, −1 and −2. A level counts here however deep it is, and needn't dope the crystal. Further charges may be stable in r²SCAN. Of the levels that can be compared, (+1/0) differs most: r²SCAN, HSE06 and DD-RSH-CAM put it 14%, 3% and 3% of the way up their gaps, and differ by 11% of the gap. These results aren't independent: the hybrids start from r²SCAN's structures and spins, or from each other's, and try no other charge, and r²SCAN takes HSE06's band edges.", "formation_energy_from_the_elements_in_mid_gap": {"about": "The guest comes from its element at 0 K, and any atom that it replaces returns to its own, so no compound limits their chemical potentials. The Fermi level is in the middle of HSE06's gap, and each method has its own lowest charge there. The elements have r²SCAN's structures and magnetic orders in each method, but for weak moments and moves worth under 0.05 eV, and any change that r²SCAN found in a larger supercell is added in each. Unless it's noted otherwise, the r²SCAN and rev-vdW-DF2 values are VASP's, shifted by our DFT code's difference from it on single points in r²SCAN. The HSE06 value comes from the same code and supercells as its levels, with no dispersion forces. The rev-vdW-DF2 value comes from single points in VASP on r²SCAN's structures and spins, at each charge within 0.5 eV of the lowest in r²SCAN. HSE06's and rev-vdW-DF2's formation energies haven't been checked against measurements. The charge in mid-gap is 0 in r²SCAN, −1 in HSE06, 0 in rev-vdW-DF2. HSE06's value rests on elemental Ni, and a hybrid is poorly suited to a magnetic metal.", "r²SCAN": {"program": "VASP, shifted towards our DFT code", "charge": 0, "energy_eV": 6.89}, "HSE06": {"program": "our DFT code", "charge": -1, "energy_eV": 6.49, "by_charge_with_fermi_level_at_valence_band_top_eV": {"+1": 6.48, "0": 6.64, "−1": 9.38, "−2": 14.5}}, "rev-vdW-DF2": {"program": "VASP, shifted towards our DFT code", "charge": 0, "energy_eV": 7.35}, "agreement": {"on_the_sign": "they agree", "spread_eV": 0.86, "spread_as_percent_of_the_mean_size": 12}}, "explaining_quantities": {"about": "These are for the first supercell, and the charges that came out stable, except those whose energy is only an estimate. Each functional relaxes from the last one's structure, and stops once it's predicted to gain under 8 meV more (16 in r²SCAN, after its first step), so distances may be a few hundredths of an Å off its own minimum, or still the last one's. One k-point can split bonds that should be equal, by as much as 6% for a soft centre in a narrow gap, and so a splitting of that size doesn't show a real distortion. A guest's move off its site may be false too. Orbitals are Kohn–Sham ones at the supercell's one k-point, which misses the band edges, and count from that functional's own valence-band top with no correction for the cell's charge, so they aren't transition levels. The nearest atoms needn't all be bonded.", "host_band_edges_on_r²SCAN's_structure_with_the_mean_potentials_aligned": {"r²SCAN": {"valence_band_top_eV": 0.0, "conduction_band_bottom_eV": 4.98}, "HSE06": {"valence_band_top_eV": -0.7, "conduction_band_bottom_eV": 5.09}}, "host_static_permittivity_in_r²SCAN_principal_values": [6.9, 6.9, 6.9], "r²SCAN": {"moments_and_shares": "within VASP's atomic spheres", "nearest_atoms_of_the_replaced_atom_Å": {"N": [1.56, 1.56, 1.56, 1.56]}, "by_charge": {"+2": {"no_atom_moved_in_this_functional": true, "nearest_atoms_Å": {"N": [1.76, 1.76, 1.77, 1.76]}, "guest_off_its_site_Å": 0.01, "largest_move_of_a_host_atom_Å": 0.21, "the_cell's_moment_μB": 1, "moment_on_the_guest_μB": 0.66, "highest_filled_orbital": {"eV": -0.36, "percent_on_the_guest": 26}, "lowest_empty_orbital": {"eV": 0.16, "percent_on_the_guest": 40}}, "+1": {"no_atom_moved_in_this_functional": true, "nearest_atoms_Å": {"N": [1.77, 1.77, 1.77, 1.77]}, "guest_off_its_site_Å": 0.01, "largest_move_of_a_host_atom_Å": 0.22, "the_cell's_moment_μB": 2, "moment_on_the_guest_μB": 1.2, "highest_filled_orbital": {"eV": 0.14, "percent_on_the_guest": 35}, "lowest_empty_orbital": {"eV": 0.48, "percent_on_the_guest": 35}}, "0": {"nearest_atoms_Å": {"N": [1.78, 1.78, 1.78, 1.78]}, "guest_off_its_site_Å": 0.01, "largest_move_of_a_host_atom_Å": 0.22, "the_cell's_moment_μB": 3, "moment_on_the_guest_μB": 1.7, "highest_filled_orbital": {"eV": 0.58, "percent_on_the_guest": 34}, "lowest_empty_orbital": {"eV": 2.17, "percent_on_the_guest": 68}}, "-1": {"nearest_atoms_Å": {"N": [1.79, 1.79, 1.82, 1.82]}, "guest_off_its_site_Å": 0.09, "largest_move_of_a_host_atom_Å": 0.28, "the_cell's_moment_μB": 2, "moment_on_the_guest_μB": 1.38, "highest_filled_orbital": {"eV": 2.29, "percent_on_the_guest": 69}, "lowest_empty_orbital": {"eV": 3.56, "percent_on_the_guest": 76}}, "-2": {"nearest_atoms_Å": {"N": [1.81, 1.81, 1.83, 1.83]}, "guest_off_its_site_Å": 0.01, "largest_move_of_a_host_atom_Å": 0.27, "the_cell's_moment_μB": 1, "moment_on_the_guest_μB": 0.79, "highest_filled_orbital": {"eV": 4.03, "percent_on_the_guest": 80}, "lowest_empty_orbital": {"eV": 4.66, "percent_on_the_guest": 77}}}}, "HSE06": {"moments_and_shares": "Hirshfeld's and Voronoi's, in our DFT code", "nearest_atoms_of_the_replaced_atom_Å": {"N": [1.56, 1.56, 1.56, 1.56]}, "by_charge": {"+1": {"nearest_atoms_Å": {"N": [1.76, 1.76, 1.77, 1.77]}, "guest_off_its_site_Å": 0.01, "largest_move_of_a_host_atom_Å": 0.21, "the_cell's_moment_μB": 2, "moment_on_the_guest_μB": 1.35, "highest_filled_orbital": {"eV": -0.19, "percent_on_the_guest": 15}, "lowest_empty_orbital": {"eV": 1.01, "percent_on_the_guest": 25}}, "0": {"nearest_atoms_Å": {"N": [1.78, 1.78, 1.78, 1.78]}, "guest_off_its_site_Å": 0.0, "largest_move_of_a_host_atom_Å": 0.22, "the_cell's_moment_μB": 3, "moment_on_the_guest_μB": 1.81, "highest_filled_orbital": {"eV": 0.25, "percent_on_the_guest": 14}, "lowest_empty_orbital": {"eV": 3.35, "percent_on_the_guest": 54}}, "-1": {"nearest_atoms_Å": {"N": [1.8, 1.8, 1.81, 1.81]}, "guest_off_its_site_Å": 0.08, "largest_move_of_a_host_atom_Å": 0.28, "the_cell's_moment_μB": 2, "moment_on_the_guest_μB": 1.49, "highest_filled_orbital": {"eV": 1.74, "percent_on_the_guest": 47}, "lowest_empty_orbital": {"eV": 5.11, "percent_on_the_guest": 60}}, "-2": {"nearest_atoms_Å": {"N": [1.82, 1.82, 1.83, 1.83]}, "guest_off_its_site_Å": 0.02, "largest_move_of_a_host_atom_Å": 0.27, "the_cell's_moment_μB": 1, "moment_on_the_guest_μB": 0.84, "highest_filled_orbital": {"eV": 3.68, "percent_on_the_guest": 62}, "lowest_empty_orbital": {"eV": 6.39, "percent_on_the_guest": 30}}}}, "DD-RSH-CAM": {"moments_and_shares": "Hirshfeld's and Voronoi's, in our DFT code", "nearest_atoms_of_the_replaced_atom_Å": {"N": [1.56, 1.56, 1.56, 1.56]}, "by_charge": {"+1": {"nearest_atoms_Å": {"N": [1.77, 1.77, 1.78, 1.79]}, "guest_off_its_site_Å": 0.0, "largest_move_of_a_host_atom_Å": 0.22, "the_cell's_moment_μB": 2, "moment_on_the_guest_μB": 1.96, "highest_filled_orbital": {"eV": -0.28, "percent_on_the_guest": 1}, "lowest_empty_orbital": {"eV": 1.24, "percent_on_the_guest": 8}}, "0": {"nearest_atoms_Å": {"N": [1.77, 1.77, 1.78, 1.78]}, "guest_off_its_site_Å": 0.0, "largest_move_of_a_host_atom_Å": 0.21, "the_cell's_moment_μB": 3, "moment_on_the_guest_μB": 2.1, "highest_filled_orbital": {"eV": 0.0, "percent_on_the_guest": 4}, "lowest_empty_orbital": {"eV": 4.78, "percent_on_the_guest": 57}}, "-1": {"nearest_atoms_Å": {"N": [1.81, 1.81, 1.82, 1.82]}, "guest_off_its_site_Å": 0.07, "largest_move_of_a_host_atom_Å": 0.28, "the_cell's_moment_μB": 2, "moment_on_the_guest_μB": 1.68, "highest_filled_orbital": {"eV": 1.1, "percent_on_the_guest": 33}, "lowest_empty_orbital": {"eV": 6.98, "percent_on_the_guest": 32}}, "-2": {"nearest_atoms_Å": {"N": [1.83, 1.83, 1.83, 1.83]}, "guest_off_its_site_Å": 0.02, "largest_move_of_a_host_atom_Å": 0.28, "the_cell's_moment_μB": 1, "moment_on_the_guest_μB": 0.93, "highest_filled_orbital": {"eV": 3.61, "percent_on_the_guest": 61}, "lowest_empty_orbital": {"eV": 7.46, "percent_on_the_guest": 4}}}}}, "structure": {"host": {"relaxed_in": "r²SCAN", "relaxed_by": "our DFT code", "cell": {"a": 3.61}, "sites": [["B", "4a", 0, 0, 0], ["N", "4c", 0.25, 0.25, 0.25]], "starting_structure": "a measured one from the Crystallography Open Database"}, "defect_in_r²SCAN": {"supercell_vectors_Å": [[-7.219, 0.0, 7.219], [0.0, 7.219, 7.219], [-7.219, 7.219, 0.0]], "the_16_nearest_atoms_from_the_guest_by_charge_Å": {"+2": [["N", 1.03, -1.04, -0.98], ["N", -1.03, 1.04, -0.98], ["N", 1.02, 1.02, 1.02], ["N", -1.02, -1.02, 1.02], ["B", 1.84, 0.01, -1.82], ["B", -1.84, -0.01, -1.82], ["B", -0.01, -1.84, -1.82], ["B", 0.01, 1.84, -1.82], ["B", -1.84, -1.84, -0.01], ["B", 1.84, 1.84, -0.01], ["B", -1.84, 0.02, 1.84], ["B", 1.84, -0.02, 1.84], ["B", -0.01, 1.84, 1.84], ["B", 0.01, -1.84, 1.84], ["B", 1.85, -1.85, 0.02], ["B", -1.85, 1.85, 0.02]], "+1": [["N", 1.0, 1.01, 1.05], ["N", -1.0, -1.01, 1.05], ["N", -1.03, 1.03, -1.01], ["N", 1.02, -1.03, -1.01], ["B", 1.82, 1.82, 0.0], ["B", -1.82, -1.82, 0.0], ["B", 1.83, -0.01, -1.83], ["B", -1.83, 0.0, -1.83], ["B", -0.01, 1.83, -1.83], ["B", 0.0, -1.84, -1.83], ["B", -1.84, 1.84, 0.0], ["B", 1.83, -1.84, 0.0], ["B", 1.83, -0.01, 1.85], ["B", -1.83, 0.01, 1.85], ["B", -0.01, 1.84, 1.85], ["B", 0.01, -1.84, 1.85]], "0": [["N", 1.03, 1.03, 1.02], ["N", -1.03, -1.03, 1.02], ["N", 1.03, -1.02, -1.03], ["N", -1.03, 1.02, -1.04], ["B", 0.02, 1.83, 1.82], ["B", -0.02, -1.83, 1.82], ["B", -1.83, -0.01, 1.82], ["B", 1.84, 0.01, 1.83], ["B", -1.83, -1.83, 0.0], ["B", -1.83, 1.83, -0.03], ["B", 1.83, 1.83, 0.0], ["B", 1.83, -1.83, -0.03], ["B", 0.02, -1.83, -1.84], ["B", -0.02, 1.83, -1.84], ["B", -1.83, 0.01, -1.84], ["B", 1.83, -0.02, -1.84]], "-1": [["N", -1.07, 1.07, -0.95], ["N", 1.07, -1.08, -0.94], ["N", 1.02, 1.02, 1.11], ["N", -1.01, -1.02, 1.11], ["B", -1.83, 0.04, -1.73], ["B", -0.04, 1.83, -1.73], ["B", 0.04, -1.84, -1.73], ["B", 1.84, -0.04, -1.73], ["B", -1.82, -1.82, 0.12], ["B", 1.82, 1.82, 0.12], ["B", -1.83, 1.83, 0.07], ["B", 1.84, -1.84, 0.07], ["B", 0.02, 1.82, 1.91], ["B", -1.82, -0.02, 1.91], ["B", 1.82, 0.02, 1.91], ["B", -0.02, -1.82, 1.91]], "-2": [["N", 1.03, 1.04, 1.07], ["N", -1.03, -1.04, 1.07], ["N", 1.05, -1.06, -1.05], ["N", -1.05, 1.06, -1.05], ["B", 1.8, -1.8, -0.02], ["B", -1.8, 1.81, -0.02], ["B", -1.81, 0.04, -1.8], ["B", 1.81, -0.04, -1.8], ["B", 0.03, -1.81, -1.8], ["B", -0.03, 1.81, -1.8], ["B", -1.81, -1.81, 0.05], ["B", 1.81, 1.81, 0.05], ["B", -1.8, -0.03, 1.83], ["B", 1.8, 0.03, 1.83], ["B", -0.03, -1.81, 1.83], ["B", 0.03, 1.81, 1.83]]}}}, "notes": {"on all the methods": ["Charges from +3 to −3 were calculated, in a supercell of 128 atoms whose images lie 10.2 Å apart. There, at one mean-value k-point, away from Γ, VASP relaxed 51 defect structures with PBEsol, and then, with r²SCAN, the best at each charge that the defect held. A relaxation stops, often at its first step in the second functional, once it is predicted to gain under 4 meV more in the first or 8 meV in the second (16 after its first step), and that gain is counted. One that runs out of steps may have up to 50 meV left. The size correction (after Kumagai and Oba) uses a static permittivity of 6.9. Of the structures in PBEsol, 20 began from random distortions, at charges of +2, +1, 0, −1 and −2. Where PBEsol left other forms near the best there, the lowest few were relaxed in r²SCAN too. That stage found no clearly lower state that is counted.", "Only the nearest neighbours are listed, so longer bonds may be left out.", "Every value leaves out spin–orbit coupling, which in r²SCAN hardly changes the host's gap.", "The host was relaxed with its symmetry kept. On a coarser k-mesh that both codes took, VASP's gap with the supercell's PAW files differs from our DFT code's in HSE06 by −0.008 eV (−0.1%), and in DD-RSH-CAM by −0.005 eV (−0.1%).", "DD-RSH-CAM's share of exact exchange comes from the electronic permittivity in r²SCAN, and wasn't made self-consistent. Fitted to the screening in the random-phase approximation on r²SCAN's bands, its inverse range is 1.65 Å⁻¹.", "The search can still miss a lower structure. In 91 settled defects of a random sample, twelve further random starting structures at each charge that they held lowered the least energy at some Fermi level by over 0.1 eV in 11, in r²SCAN's first supercell. The median of those falls was 0.4 eV (17% of the gap), and the largest 1.9 eV. Counting unstable charges too, 27 of 424 states fell by over 0.1 eV. This record's values include no such further random structures.", "To scale any error here, 0.1 eV is 1.7% of this crystal's gap in HSE06. The tests and other runs of ours that the methods' notes cite mostly used earlier builds of the programs."], "on r²SCAN": ["Aligned by the mean electrostatic potential, HSE06's valence-band top lies 0.70 eV below r²SCAN's, and its conduction-band bottom 0.11 eV above r²SCAN's, whose gap is 4.98 eV with the supercell's settings. Unless it is said below, a deep level stays put while those edges move, so its depth changes by that edge's shift.", "With r²SCAN, VASP also relaxed the states that are stable or nearly so in a larger supercell, of 280 atoms whose images lie 13.0 Å apart, and corrected them likewise. That changed their energies by −0.07 eV at +2, +0.03 eV at +1, −0.11 eV at 0, −0.16 eV at −1 and −0.29 eV at −2. The results include those changes, while the structures and the relaxation that follows a capture are the first cell's. Any other charge takes the change of the nearest one that was repeated. Counting from the valence-band top, the first cell alone gave (+2/+1) at 0.07 eV; (+1/0) at 0.96 eV; (0/−1) at 3.19 eV; (−1/−2) at 5.30 eV. A still larger cell might move (+1/0), (−1/−2) and the formation energy by up to as much again, either way.", "At a charge of −1, with two unpaired electrons and 74% of the atoms' spin on one Ni, it has 4 N at 1.79 to 1.82 Å, where B had 4 N at 1.56 Å. At a charge of −2, with one unpaired electron and 82% of the atoms' spin on one Ni, it has 4 N at 1.82 Å, where B had 4 N at 1.56 Å. At a charge of 0, with three unpaired electrons and 62% of the atoms' spin on one Ni, it has 4 N at 1.78 Å, where B had 4 N at 1.56 Å. At a charge of +1, with two unpaired electrons and 60% of the atoms' spin on one Ni, it has 4 N at 1.77 Å, where B had 4 N at 1.56 Å. At a charge of +2, with one unpaired electron and 57% of the atoms' spin on one Ni, it has 4 N at 1.76 Å, where B had 4 N at 1.56 Å.", "At a charge of −1 the defect can capture a hole from the valence-band top, which frees 3.15 eV. The atoms then move, by 0.9 amu^½ Å in mass-weighted distance, and give 0.47 eV to phonons, so the emission peaks at 2.68 eV. Of that relaxation, 0.17 eV is the correction for the cell's size, mostly for the ions' polarisation beyond it. The motion and its forces are only those within the cell. By the forces that set off that motion, the phonons' mean energy is 118 meV, and so the Huang–Rhys factor is 4.0. That makes the band 0.55 eV wide at half its height in the cold, and 0.56 eV at 300 K. The two states' parabolas cross 3.9 eV up, which is the classical barrier to capture without light. Any error in HSE06's gap passes into these energies. Stiff modes rule the phonons' mean energy, so the Huang–Rhys factor is a lower bound. This isn't the light of a transition within Ni's own d or f shells, which wasn't calculated. In our tests of an earlier version of this method in GaN, emission peaks were 0.15 to 0.9 eV too low, or 4 to 26% of its gap.", "Where Ni has a partly filled d or f shell, its levels are less sure, since r²SCAN misplaces such a shell. At a charge of +3 a state with two unpaired electrons lay lowest in PBEsol, but had some of its charge in a band. So the one that was kept, with no unpaired electrons, may be an excited state, and that charge more stable than it seems. That near the valence-band top, and at so high a charge, (+2/+1) may not lie in the gap at all, given the error of the correction for the cell's size.", "N₂ is taken as no richer than at 1000 K and 1 bar, and all else is at 0 K.", "The supercell's shape and volume were held, and the strain around this Ni reaches its images, so the formation energies may be too high or too low.", "At a charge of +3, where it isn't stable, the last carriers may be the band's own, which only so small a cell holds near the defect. The size correction reaches 2.8 eV in the first supercell, so the energy at a charge of +3 and −3 is less sure. The level (+2/+1) lies inside r²SCAN's own valence band, and would leave the gap if it moved with that edge to HSE06's. HSE06 often makes so wide a gap too narrow, by a few tenths of an eV or, in the widest, by over 2 eV, so levels may lie further from one edge or both than is given, and one just inside the true gap may be missed. The edges' error also passes into the formation energies of charged states, and of those with a shallow or localised carrier.", "The chemical potentials rest on energies at 0 K in r²SCAN, by our DFT code, of the elements, the host and any competing phases, each relaxed within its symmetry and searched for lower magnetic states in small cells. Those phases were picked from lists of known and predicted crystals by earlier calculations and learned potentials' estimates, so one may have been missed. Unmeasured cells that seem to be only the host with a little of the guest weren't counted."], "on HSE06": ["Our DFT code then relaxed the perfect cell and eight of the defect's structures in HSE06, on the same lattice. The perfect cell's atoms hardly moved. The valence-band top is the perfect cell's highest level, moved by HSE06's step from its k-point to the true top, and the gap of 5.8 eV is HSE06's by our DFT code.", "At each structure's end our DFT code searched for a lower electronic state, with the net spin free. The atoms were held in that search, so it can miss a state that is lower only once they have moved. For the states that count it found none more than 0.03 eV lower.", "With r²SCAN, VASP also relaxed the states that are stable or nearly so in a larger supercell, of 280 atoms whose images lie 13.0 Å apart, and corrected them likewise. That changed their energies by −0.07 eV at +2, +0.03 eV at +1, −0.11 eV at 0, −0.16 eV at −1 and −0.29 eV at −2. HSE06 wasn't run in that cell, and its energies at those charges are given the same changes. A still larger cell might move a level by up to as much again, either way. Any other charge takes the change of the nearest one that was repeated.", "As the Fermi level rises through the gap, the defect's charge goes from +1 to 0, then −1, then −2. (+1/0) lies 0.16 eV above the valence-band top and 5.63 eV below the conduction-band bottom. (0/−1) lies 2.74 eV above the valence-band top and 3.05 eV below the conduction-band bottom. (−1/−2) lies 5.12 eV above the valence-band top and 0.67 eV below the conduction-band bottom.", "Counting from the valence-band top, the study from r²SCAN's energies, in the same gap, has (+2/+1) at 0.16 eV; (+1/0) at 0.82 eV; (0/−1) at 3.15 eV; (−1/−2) at 5.16 eV.", "At a charge of −1, with two unpaired electrons and 75% of the atoms' spin on one Ni, it has 4 N at 1.80 Å, where B had 4 N at 1.56 Å. At a charge of 0, with three unpaired electrons and 61% of the atoms' spin on one Ni, it has 4 N at 1.78 Å, where B had 4 N at 1.56 Å. At a charge of −2, with one unpaired electron and 83% of the atoms' spin on one Ni, it has 4 N at 1.82 Å, where B had 4 N at 1.56 Å. At a charge of +1, with two unpaired electrons and 63% of the atoms' spin on one Ni, it has 4 N at 1.76 Å, where B had 4 N at 1.56 Å.", "The defect's own relaxation in HSE06 gained 0.05 eV at +3, 0.02 eV at +2, 0.02 eV at +1, 0.01 eV at 0, 0.01 eV at −1, 0.01 eV at −2 and 0.00 eV at −3.", "At a charge of 0 the defect can capture an electron from the conduction-band bottom, which frees 3.05 eV. The atoms then move, by 0.8 amu^½ Å in mass-weighted distance, and give 0.48 eV to phonons, so the emission peaks at 2.57 eV. Of that relaxation, 0.17 eV is the correction for the cell's size, mostly for the ions' polarisation beyond it. The motion and its forces are only those within the cell. By the forces that set off that motion, the phonons' mean energy is 128 meV, and so the Huang–Rhys factor is 3.7. That makes the band 0.58 eV wide at half its height in the cold, and 0.59 eV at 300 K. The two states' parabolas cross 3.4 eV up, which is the classical barrier to capture without light. Any error in HSE06's gap passes into these energies. Stiff modes rule the phonons' mean energy, so the Huang–Rhys factor is a lower bound. This isn't the light of a transition within Ni's own d or f shells, which wasn't calculated. This hybrid's light, as it's calculated here, wasn't checked against measurement.", "Where Ni has a partly filled d or f shell, its levels are less sure, since its starting structures and spins come from semilocal functionals, and a hybrid too can misplace such a shell.", "HSE06 often makes so wide a gap too narrow, by a few tenths of an eV or, in the widest, by over 2 eV, so levels may lie further from one edge or both than is given, and one just inside the true gap may be missed."], "on DD-RSH-CAM": ["Our DFT code then relaxed the perfect cell and eight of the defect's structures in DD-RSH-CAM, on the same lattice. The perfect cell's atoms hardly moved. The valence-band top is the perfect cell's highest level, moved by DD-RSH-CAM's step from its k-point to the true top, and the gap of 6.5 eV is DD-RSH-CAM's by our DFT code. DD-RSH-CAM's share of exact exchange falls from 100% at short range to 22% at long range, which is the inverse of the crystal's electronic permittivity, and is half way between at 0.3 Å.", "At each structure's end our DFT code searched for a lower electronic state, with the net spin free. The atoms were held in that search, so it can miss a state that is lower only once they have moved. At a charge of +3 it found a state 0.54 eV lower, with a net moment of 2.0 μB, which isn't counted, since a carrier is in a band or a wide orbital there, which gains too much by exchange with itself in so small a cell. At a charge of −3 it found a state 0.14 eV lower, with a net moment of 0.0 μB, which isn't counted, since a carrier is in a band or a wide orbital there, which gains too much by exchange with itself in so small a cell.", "With r²SCAN, VASP also relaxed the states that are stable or nearly so in a larger supercell, of 280 atoms whose images lie 13.0 Å apart, and corrected them likewise. That changed their energies by −0.07 eV at +2, +0.03 eV at +1, −0.11 eV at 0, −0.16 eV at −1 and −0.29 eV at −2. DD-RSH-CAM wasn't run in that cell, and its energies at those charges are given the same changes. A still larger cell might move a level by up to as much again, either way. Any other charge takes the change of the nearest one that was repeated.", "As the Fermi level rises through the gap, the defect's charge goes from +1 to 0, then −1, then −2. (+1/0) lies 0.17 eV above the valence-band top and 6.37 eV below the conduction-band bottom. (0/−1) lies 2.96 eV above the valence-band top and 3.58 eV below the conduction-band bottom. (−1/−2) lies 6.39 eV above the valence-band top and 0.15 eV below the conduction-band bottom.", "Counting from the valence-band top, the study from r²SCAN's energies, in HSE06's gap of 5.8 eV, has (+2/+1) at 0.16 eV; (+1/0) at 0.82 eV; (0/−1) at 3.15 eV; (−1/−2) at 5.16 eV. That puts (+2/+1) 5.63 eV, (+1/0) 4.97 eV, (0/−1) 2.64 eV and (−1/−2) 0.63 eV below HSE06's conduction-band bottom.", "At a charge of −1, with two unpaired electrons and 84% of the atoms' spin on one Ni, it has 4 N at 1.81 Å, where B had 4 N at 1.56 Å. At a charge of 0, with three unpaired electrons and 70% of the atoms' spin on one Ni, it has 4 N at 1.78 Å, where B had 4 N at 1.56 Å. At a charge of −2, with one unpaired electron and 89% of the atoms' spin on one Ni, it has 4 N at 1.83 Å, where B had 4 N at 1.56 Å. At a charge of +1, with two unpaired electrons and 70% of the atoms' spin on one Ni, it has 4 N at 1.78 Å, where B had 4 N at 1.56 Å.", "The defect's own relaxation in DD-RSH-CAM gained 0.09 eV at +3, 0.04 eV at +2, 0.04 eV at +1, 0.01 eV at 0, 0.02 eV at −1, 0.02 eV at −2 and 0.01 eV at −3.", "At a charge of 0 the defect can capture an electron from the conduction-band bottom, which frees 3.58 eV. The atoms then move, by 0.7 amu^½ Å in mass-weighted distance, and give 0.55 eV to phonons, so the emission peaks at 3.03 eV. Of that relaxation, 0.18 eV is the correction for the cell's size, mostly for the ions' polarisation beyond it. The motion and its forces are only those within the cell. By the forces that set off that motion, the phonons' mean energy is 134 meV, and so the Huang–Rhys factor is 4.1. That makes the band 0.64 eV wide at half its height in the cold, and 0.64 eV at 300 K. The two states' parabolas cross 4.2 eV up, which is the classical barrier to capture without light. Any error in DD-RSH-CAM's gap passes into these energies. Stiff modes rule the phonons' mean energy, so the Huang–Rhys factor is a lower bound. This isn't the light of a transition within Ni's own d or f shells, which wasn't calculated. This hybrid's light, as it's calculated here, wasn't checked against measurement.", "Where Ni has a partly filled d or f shell, its levels are less sure, since its starting structures and spins come from semilocal functionals, and a hybrid too can misplace such a shell. That near the conduction-band bottom, and at so high a charge, (−1/−2) may not lie in the gap at all, given the error of the correction for the cell's size."]}, "run_times": ["HSE06 single point, with a search for lower states, in our DFT code, 2 runs (128 atoms): 197 to 1,858 s each on 8 vCPUs (AMD EPYC, Intel Xeon).", "HSE06 relaxation, with a search for lower states, in our DFT code, 10 runs (128 atoms): 89 to 3,427 s each on 8 vCPUs (AMD EPYC, Intel Xeon).", "HSE06 band edges of the host in our DFT code (2 atoms): 5 s on 16 vCPUs (AMD EPYC).", "DD-RSH-CAM single point, with a search for lower states, in our DFT code, 2 runs (128 atoms): 286 to 3,910 s each on 8 vCPUs (Intel Xeon).", "DD-RSH-CAM relaxation, with a search for lower states, in our DFT code, 10 runs (128 atoms): 183 to 5,632 s each on 8 vCPUs (AMD EPYC, Intel Xeon).", "DD-RSH-CAM band edges of the host in our DFT code (2 atoms): 8 s on 16 vCPUs (AMD EPYC).", "HSE06 single point of a reference in our DFT code, 2 runs (1 to 12 atoms): 19 to 205 s each on 8 vCPUs (AMD EPYC, Intel Xeon).", "r²SCAN single point, with a search for lower states, in our DFT code, 6 runs (128 atoms): 142 to 461 s each on 8 vCPUs (Intel Xeon).", "r²SCAN single point of a reference in our DFT code, 2 runs (1 to 12 atoms): 3 to 12 s each on 8 vCPUs (AMD EPYC, Intel Xeon)."]}